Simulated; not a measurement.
{"formula": "RbNa2NpI6", "space_group": "R3", "property": "Mössbauer parameters", "of": {"nucleus": "237Np"}, "method": {"name": "r²SCAN", "program": "dft", "known_error": "In our tests its isomer shifts missed 6 measured ones by 6 mm/s on average, of a range of 92."}, "notes": ["The parameters are for atoms at rest. They are calculated with harder PAW data than usual. Velocities are for the γ ray of 59.54 keV. They are calculated without the U, on the structure and in the magnetic order that r²SCAN+U gave. The coupling is eQVzz, for the ground level's tabulated quadrupole moment Q of +3886 mb (Stone, IAEA, INDC(NDS)-0833, 2021).", "The isomer shift is against NpAl₂, from the density at the nucleus by a straight line that is fitted to the measured shifts of 6 sites. So few sites, of which only one is in a metal, make the known error itself unsure. The one of Np(VI) was missed by 16 mm/s when it was left out of the fit. We haven't compared this nucleus's calculated couplings with measured ones.", "Spin–orbit coupling is left out, which can move the gradients at and beside Np and I. In our tests it moved some heavy elements' by next to nothing, and Bi's in Bi₂Se₃ by over half.", "The gradients are those of the magnetic state, whose order, uneven filling of the orbitals or slight distortion can give a site a gradient or an asymmetry that the structure's symmetry forbids.", "The remaining notes are on the crystal's structure and ground state.", "The ground state's moments on neptunium are the spins alone, without the orbital moments that spin–orbit coupling brings. The real moments on neptunium, and their order, may be quite different, or they may vanish.", "r²SCAN+U can choose the wrong magnetic order, or give one to a crystal that really has none."], "caution": "The crystal's structure or ground state is in some doubt; see the notes after the results.", "values": {"sites": {"Np": {"isomer_shift_mm_per_s": 28, "quadrupole_coupling_mm_per_s": null}}}, "structure": {"cell": {"a": 8.211, "c": 22.736}, "sites": [["Rb", "3a", 0, 0, 0], ["Na", "3a", 0, 0, 0.1934], ["Na", "3a", 0, 0, 0.7071], ["Np", "3a", 0, 0, 0.5191], ["I", "9b", 0.009, 0.3376, 0.1128], ["I", "9b", 0.0758, 0.7293, 0.2746]], "relaxed_in": "r²SCAN+U (U = 1 eV on Np)", "starting_structure": "a calculated one from the Alexandria database"}, "ground_state": {"method": "r²SCAN+U", "program": "dft", "energy_above_hull_meV_per_atom": 28, "magnetic_order": "ferromagnetic", "kind_of_order_is_decided_in_this_method": false}, "notes_on_the_results": {"notes": ["At Np the calculation gives a quadrupole coupling eQVzz of −10.05 mm/s, from Vzz = −5.14 along c and η = 0, with Vzz in 10²¹ V/m².", "No quadrupole coupling is given as a value, since the f shell may be partly filled, and this calculation can't be relied on for which of its orbitals are filled.", "No hyperfine field is given, since at Np it usually comes mostly from the 5f electrons' orbital moment, which needs spin–orbit coupling.", "The remaining notes are on the crystal's structure and ground state.", "The magnetic order is undecided, since the lowest states are too close to rank with confidence. The spins lie 8.2 Å or more apart and hardly couple, so they would be paramagnetic at all but the lowest temperatures.", "The gap depends on the order: in r²SCAN+U and on the same k-points, another state, with opposed spins and no net moment, has a gap that is 0.06 eV wider.", "The electrons with a U may settle in several states, and this is the lowest that a search found in this cell."]}, "run_times": {"this_property": ["r²SCAN single point (10 atoms, 25 k-points, spin-polarised): 78 s on 4 vCPUs (Intel Xeon).", "r²SCAN single point (10 atoms, 98 k-points, spin-polarised): 34 s on 16 vCPUs (Intel Xeon).", "r²SCAN single point with electric field gradients (10 atoms, 98 k-points, spin-polarised, 800 eV cutoff): 2.7 min on 16 vCPUs (Intel Xeon).", "Together these used 57 vCPU-minutes."]}}